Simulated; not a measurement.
{"formula": "ScRh2PtB", "space_group": "P4/mmm", "property": "plasma frequency and Fermi velocity", "method": {"name": "r²SCAN", "program": "The DFT code and BoltzTraP2 26.3.1", "known_error": "In our tests on 28 metals, its plasma frequencies missed the measured ones by 13% in the median and were mostly too high, most of all in the magnets Fe and FeSn, at 1.7 and 2.6 times the measured."}, "notes": ["BoltzTraP2 interpolated the bands from 648 irreducible k-points. The sums over the Fermi surface are at 300 K, without spin–orbit coupling. The plasma frequency is Drude's, unscreened. All electrons are taken to have one mean free path λ, which isn't calculated. Correlations that make electrons heavier are left out."], "caution": "Some of these results are doubtful; see the notes after them.", "values": {"plasma_frequency_eV": 1.17, "rms_fermi_velocity_1e5_m_per_s": 4.3, "resistivity_times_mean_free_path_1e-16_ohm_m2": 164, "lowest_plasma_frequency_eV": 0.93, "highest_plasma_frequency_eV": 1.28, "resistivity_times_mean_free_path_along_best_axis_1e-16_ohm_m2": 133, "resistivity_times_mean_free_path_along_worst_axis_1e-16_ohm_m2": 310}, "structure": {"cell": {"a": 4.127, "c": 4.123}, "sites": [["Sc", "1a", 0, 0, 0], ["Rh", "2e", 0, 0.5, 0.5], ["Pt", "1c", 0.5, 0.5, 0], ["B", "1d", 0.5, 0.5, 0.5]], "relaxed_in": "r²SCAN", "starting_structure": "a calculated one from the Alexandria database"}, "ground_state": {"method": "r²SCAN", "program": "dft", "energy_above_hull_meV_per_atom": 22, "magnetic_order": "none"}, "notes_on_the_results": {"notes": ["The plasma frequency is 1.28 eV in the ab plane and 0.93 along c, with a root mean square of 1.17. On their own k-mesh, these sums have 0.040 states per eV and atom at the Fermi level.", "The resistivity times λ is 133 × 10⁻¹⁶ Ω m² in the ab plane and 310 along c, with a harmonic mean of 164.", "In this method it has few carriers, whose number rests on a slight overlap of the bands, so these figures are only rough."]}, "run_times": {"this_property": ["r²SCAN single point with band energies, 4 runs (5 atoms, 588 k-points): from 8 s (bands at 112 k-points) to 11 s (bands at 320 k-points) on 4 vCPUs (AMD EPYC), summing to 39 s.", "r²SCAN single point with band energies (5 atoms, 588 k-points, bands at 648 k-points): 8 s on 16 vCPUs (AMD EPYC).", "BoltzTraP2, band interpolation and Boltzmann transport, 3 runs (5 atoms): from 3 s (4 bands, 112 irreducible k-points) to 6 s (4 bands, 648 irreducible k-points) on 4 vCPUs (AMD EPYC), summing to 12 s.", "Together these used 5.5 vCPU-minutes."]}}